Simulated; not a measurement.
{"formula": "Cs2CeS2Br2", "space_group": "I4/mmm", "property": "refractive index and optical absorption", "method": {"name": "r²SCAN+rVV10 by independent particles, moved to HSE06's gap, without excitons, local fields, phonons or spin–orbit coupling", "program": "dft", "known_error": "In our tests on 54 crystals with direct gaps over 1.2 eV, it missed the refractive index measured below the gap by 3% on average, while Abbe numbers were about a quarter too high, and absorption near the edge was often only half the measured."}, "notes": ["The onsets share the error of HSE06's gap. In our three tests on gaps that end in an empty f level, HSE06 without spin–orbit coupling lay 0 to 1.1 eV above the measured optical gap.", "Coordinates of k are in the reciprocal axes of the conventional cell.", "The remaining notes are on the crystal's structure and ground state.", "r²SCAN leaves the 4f electron of trivalent Ce at the Fermi level, which can make an insulator a metal. A partly filled 4f shell has several states in r²SCAN, and a calculation can end in one that is up to 0.1 eV per atom above the lowest."], "caution": "Some of these results are doubtful; see the notes after them.", "structure": {"cell": {"a": 5.318, "c": 18.07}, "sites": [["Cs", "4e", 0, 0, 0.3627], ["Ce", "2a", 0, 0, 0], ["S", "4c", 0, 0.5, 0], ["Br", "4e", 0, 0, 0.1619]], "relaxed_in": "r²SCAN+rVV10", "starting_structure": "a calculated one from the Alexandria database"}, "values": {"refractive_index_at_long_wavelengths": 2.17, "electronic_permittivity": 4.69, "refractive_index_at_589_nm": 2.19, "refractive_index_at_589_nm_by_polarisation": {"across c": 2.28, "along c": 2.0}, "birefringence_at_long_wavelengths": 0.397, "birefringence_at_589_nm": 0.274, "abbe_number": null, "onset_of_direct_absorption_at_1_per_μm_eV": 1.47, "onset_above_band_gap_eV": 0.13, "onset_of_direct_absorption_at_10_per_μm_eV": 2.58, "direct_absorption_at_589_nm_per_μm": 4.2, "efficiency_of_an_ideal_solar_cell_0.5_μm_thick_by_direct_absorption_percent": 29.4}, "ground_state": {"method": "r²SCAN+rVV10", "program": "dft", "energy_above_hull_meV_per_atom": 90, "magnetic_order": "none"}, "notes_on_the_results": {"notes": ["Every transition is moved up by 0.71 eV, which makes the least direct gap 1.33 eV, as in HSE06. That is also its band gap.", "The transition across r²SCAN+rVV10's least direct gap, at the zone-boundary point k = (0.5, 0.5, 0), is weak: its Kane energy 2|p|²/m is 0.01 eV, as a mean over polarisations (0.02 across c and 0.00 along c). That is summed over the 5 transitions within about 0.03 eV of the lowest. No transition at that point up to 3.0 eV higher has a mean Kane energy of 1 eV.", "Some polarisation reaches 1 per μm at 1.46 eV, and at 2.55 eV all of them do, a spread of 1.09 eV. By axis, it is first reached at 1.46 eV across c and 2.55 eV along c.", "Up to 8 eV, the mean ε₂, smoothed by 0.1 eV, has 5 peaks, of which the lowest in energy and the most prominent are 2.0 at 1.6 eV, 3.9 at 2.7 eV, 3.5 at 3.3 eV and 3.3 at 5.1 eV.", "Light of 589 nm lies above the direct gap, so the index there is the real part of a complex one, which we haven't tested and which can change fast with the wavelength. The mean index rises by 0.5652 from 656 to 486 nm, for an Abbe number of 2.1, which doesn't count, since the crystal absorbs at or near those wavelengths.", "Sunlight (AM1.5G) offers 35.2 mA/cm² above the band gap of 1.33 eV, of which a film 500 nm thick on a mirror, with no reflection at its front, absorbs 31.0. With only the radiative loss of a perfect absorber with that gap, a film's efficiency would be 29.4%. That is as uncertain as the absorption near the edge.", "The shift exceeds the gap that it corrects, so the strength of the absorption near the edge is uncertain. r²SCAN+rVV10 misplaces the f levels of Ce, so the transitions from or to them are unreliable.", "Spin–orbit coupling, which is left out, narrows the least direct gap by 0.17 eV, and may move the onsets by as much. The absorption at 589 nm could then be much stronger.", "The remaining notes are on the crystal's structure and ground state.", "At its size, the gap in r²SCAN+rVV10 is typically 20 to 40% too narrow, by our tests, and can be under half the real one.", "Its Ce comes out tetravalent, with no moment, which is doubtful in a compound without N, O, F or Cl: in our tests Ce was trivalent in all 30 such compounds that had a gap and a measured structure, though most of their formulas ask for that. So the real crystal, if it exists, may have moments on Ce, and then a narrower gap or none, whatever the method's usual error."]}, "run_times": {"this_property": ["HSE06 single point with band energies (7 atoms, 75 k-points, bands at 4 k-points): 2.0 min on 16 vCPUs (Intel Xeon).", "r²SCAN+rVV10 single point with independent-particle optics (7 atoms, 147 k-points, 84 bands, k·p interpolation between the k-points): 38 s on 4 vCPUs (Intel Xeon).", "r²SCAN+rVV10 single point with independent-particle optics (7 atoms, 147 k-points, 1 k-point for the optics, 25 empty bands): 33 s on 4 vCPUs (Intel Xeon).", "Together these used 36 vCPU-minutes."]}}